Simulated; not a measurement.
{"formula": "Li2PbPuSe4", "space_group": "P2/m", "property": "band gap", "method": {"name": "HSE06, without phonons or spin–orbit coupling", "program": "dft", "known_error": "We have no test on such magnets, and in our tests on four magnetic dioxides of actinides HSE06 missed the measured gap by 0.3 eV on average."}, "notes": ["Whether the gap is direct is judged in the zone of the magnetic cell, which is twice as large as the crystal's primitive cell and folds its bands.", "Spin–orbit coupling, which is left out, splits a partly filled f shell, and may change this gap markedly.", "The remaining notes are on the crystal's structure and ground state.", "A partly filled 5f shell has several states in r²SCAN, and a calculation can end in one that is up to 0.1 eV per atom above the lowest, with another gap and another ranking of the magnetic orders.", "r²SCAN puts the filled 5f levels of plutonium too high and the empty ones too low, so the real gap may be much wider than r²SCAN's.", "r²SCAN can choose the wrong magnetic order, or give one to a crystal that really has none."], "caution": "The crystal's structure or ground state is in some doubt; see the notes after the results.", "structure": {"cell": {"a": 6.911, "b": 4.156, "c": 7.334, "beta": 110.68}, "sites": [["Li", "1a", 0, 0, 0], ["Li", "1f", 0, 0.5, 0.5], ["Pb", "1e", 0.5, 0.5, 0], ["Pu", "1g", 0.5, 0, 0.5], ["Se", "2m", 0.2433, 0, 0.7218], ["Se", "2n", 0.2447, 0.5, 0.2602]], "relaxed_in": "r²SCAN", "starting_structure": "a calculated one from the Alexandria database"}, "values": {"band_gap_eV": 0.34, "gap_type": "indirect", "least_direct_gap_eV": 0.52, "band_gap_with_spin_orbit_eV": null}, "ground_state": {"method": "r²SCAN", "program": "dft", "energy_above_hull_meV_per_atom": 42, "band_gap_eV": 0.19, "band_gap_with_spin_orbit_eV": 0.19, "magnetic_order": "antiferromagnetic"}, "notes_on_the_results": {"notes": ["HSE06 with spin–orbit coupling isn't set up here for magnets. The change that the coupling makes in r²SCAN would leave a gap of 0.34 eV, but what it does to this partly filled shell there needn't hold in HSE06.", "The remaining notes are on the crystal's structure and ground state.", "The ground state's moments on plutonium are the spins alone, without the orbital moments that spin–orbit coupling brings. The real moments on plutonium, and their order, may be quite different, or they may vanish."]}, "run_times": {"this_property": ["HSE06 single point with band energies, 5 runs (16 atoms, 24 k-points, spin-polarised): from 14 min to 54 min (both of those: bands at 7 k-points) on 16 vCPUs (Intel Xeon), summing to 2.1 h.", "PBEsol+U single point, 2 runs (16 atoms, 9 k-points, spin-polarised): 8 to 50 s each on 4 vCPUs (AMD EPYC).", "PBEsol+U search for the lowest filling of the orbitals (16 atoms, 9 k-points, spin-polarised, light settings): 3.4 min on 4 vCPUs (AMD EPYC).", "Together these used 34 vCPU-hours."]}}